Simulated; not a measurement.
{"material": "amorphous Ta₆₆Nb₁₈Zr₁₁La₅ oxide", "nominal_atomic_percent": {"La": 1.47, "Nb": 5.3, "O": 70.54, "Ta": 19.44, "Zr": 3.24}, "how_its_cells_were_made": "The learned potential PET-MAD-S 1.6 cooled 6 melts of about 99 atoms (starting temperature 4000 to 4400 K) at 87 to 97 K/ps, with its pressure corrected to DFT's, to 45% of their starting temperature, and then to 300 K in a few ps. VASP, in r²SCAN+rVV10 without spin, then relaxed each glass's atoms and volume at 0 K. Springs kept the hot anions from pairing. So fast a quench leaves more disorder than a real glass has, and the composition may really crystallise or unmix.", "cells": 6, "density": {"method": "The volume that VASP's r²SCAN+rVV10 gave after the learned potential's quench.", "known_error": "It was 4% from the measured density (root mean square) in 45 oxide glasses and dense films.", "g_per_cm3": 6.8}, "thermal_conductivity": {"method": "Calculated by the harmonic theory of Allen and Feldman, in r²SCAN+rVV10 without spin, by our plane-wave PAW DFT code. That relaxed each cell's atoms again at its volume, to 0.003 eV/Å, and found its force constants by perturbation theory, at 500 eV and Γ. They were interpolated to 4×4×4 wavevectors, with the long-ranged forces of the Born charges. A mode's diffusivity sums its couplings to the others by the heat flux, and we gave that sum's delta function a Gaussian's standard deviation of 1.1 to 1.2 meV, which is four spacings of the lower half of the modes. The modes have Bose–Einstein statistics, and the structure is frozen at every temperature. Anharmonicity, the long free paths of sound waves, any electrons' heat and a film's interfaces are left out.", "known_error": "It usually reads low, and it failed its check on films. For about 55 bulk oxide glasses at room temperature, it gave a median 0.8 of the measured value, and 0.65 to 1.1 for eight in ten. About a quarter of those were measured as diffusivities, which we multiplied by our own heat capacities. For 19 oxide and nitride films the median was 0.8 too, but that range was 0.5 to 1.6, and it predicted the changes between one laboratory's films no better than assuming none. In–Zn and In–Ga–Zn oxides read 0.45 to 0.75, and no oxide of Hf or Zr could be checked. Other temperatures are nearly unchecked, and the cold values can be much lower still, as Si₃N₄'s was at 100 K.", "numerical_tests": "In tests on three to fourteen oxide cells each, other k-points, a higher cutoff or HSE06 moved the value at 300 K by under 2%. Twice the atoms moved Al₂O₃'s by 2%, and SiO₂'s by −1 ± 8%. VASP's force constants, with our own sum, agreed within 3% in two cells.", "cautions": ["Some of these results are doubtful; see the notes after them."], "at_300_k_w_per_m_k": 0.717, "its_standard_error_over_the_cells": 0.03, "by_cell_at_300_k_w_per_m_k": {"1": 0.71, "2": 0.722, "3": 0.747, "4": 0.616, "5": 0.675, "6": 0.831}, "thermal_diffusivity_at_300_k_mm2_per_s": 0.321, "by_temperature_w_per_m_k": {"100 K": 0.366, "150 K": 0.497, "200 K": 0.593, "250 K": 0.664, "300 K": 0.717, "400 K": 0.786, "500 K": 0.826, "600 K": 0.851}, "notes_on_the_results": {"cautions": ["In cells 4 and 5, some interpolated modes away from Γ are imaginary, and are left out."]}}, "minimum_thermal_conductivity": {"method": "Cahill and Pohl's formula, for comparison, with the speeds of sound from Voigt's averages of VASP's r²SCAN+rVV10 elastic constants. For those a learned potential proposed how the ions follow a strain.", "known_error": "For about 75 oxides and nitrides, the value at 300 K was a median 1.0 times the measured one, and 0.7 to 1.6 for eight in ten. Such cells' Young's moduli average about a fifth under the measured ones, so the speeds are probably a tenth low.", "longitudinal_and_transverse_speeds_km_per_s": [4.15, 2.25], "at_300_k_w_per_m_k": 0.78, "at_high_temperature_w_per_m_k": 0.84}, "thermodynamics": {"method": "Our harmonic sums over the same r²SCAN+rVV10 modes of our DFT code, at constant volume.", "known_error": "They weren't checked against measurements. They leave out anharmonicity, expansion, the glass transition and the configurational entropy.", "heat_capacity_j_per_g_k": {"100 K": 0.141, "150 K": 0.207, "200 K": 0.259, "250 K": 0.298, "300 K": 0.328, "400 K": 0.366, "500 K": 0.389, "600 K": 0.403}, "vibrational_entropy_at_300_k_j_per_k_and_mole_of_atoms": 20.2, "zero_point_energy_mev_per_atom": 70.9}, "vibrations": {"method": "Our sums over the same harmonic r²SCAN+rVV10 modes and Allen–Feldman diffusivities of our DFT code, with the cells pooled. A participation ratio is 1 where all atoms share a mode's energy equally.", "known_error": "They weren't checked against measurements. In four cells of various glasses, VASP's wavenumbers agreed within about 5 cm⁻¹ (root mean square). So small a cell describes the lowest band poorly, and overstates a localised mode's participation ratio.", "columns": ["per cent of the modes", "their mean diffusivity in mm²/s", "per cent of the conductivity at 300 K", "their mean participation ratio at Γ", "per cent of the infrared intensity at Γ, by the Born charges of every cell"], "by_wavenumber_per_cm": {"0 to 50": [2.6, 0.671, 7.2, 0.22, 0.1], "50 to 100": [8.1, 0.468, 15.7, 0.26, 0.6], "100 to 150": [8.6, 0.372, 13.1, 0.31, 1.7], "150 to 200": [8.9, 0.323, 11.4, 0.39, 3.3], "200 to 250": [8.7, 0.289, 9.6, 0.4, 5.2], "250 to 300": [8.0, 0.294, 8.5, 0.39, 8.2], "300 to 350": [7.3, 0.299, 7.5, 0.38, 9.2], "350 to 400": [7.0, 0.273, 6.2, 0.35, 6.9], "400 to 450": [6.3, 0.247, 4.7, 0.3, 6.5], "450 to 500": [5.6, 0.205, 3.2, 0.25, 6.5], "500 to 550": [4.3, 0.211, 2.3, 0.2, 8.1], "550 to 600": [3.8, 0.23, 2.1, 0.18, 8.6], "600 to 650": [4.1, 0.251, 2.2, 0.21, 9.8], "650 to 700": [4.2, 0.253, 2.0, 0.21, 10.2], "700 to 750": [2.6, 0.224, 1.0, 0.19, 6.2], "750 to 800": [1.6, 0.369, 0.9, 0.22, 2.4], "800 to 850": [2.2, 0.365, 1.0, 0.22, 2.4], "850 to 900": [2.3, 0.306, 0.8, 0.18, 2.1], "900 to 950": [2.2, 0.247, 0.5, 0.15, 1.3], "950 to 1000": [1.5, 0.106, 0.1, 0.08, 0.7]}}, "dielectric_response": {"method": "Perturbation theory in r²SCAN+rVV10 by our DFT code, on a shifted 2×2×2 mesh, with the ions' part from the harmonic modes at Γ. One soft mode can dominate that part in a cell, so these are medians over every cell.", "known_error": "These weren't themselves checked against measurements. In 356 oxide cells both constants were a median 2% above those of a method in VASP, whose static constant erred by about 25% against measured oxides. That one was 1.6 to 1.8 times too high for five of nine films with much La or Zr, and only 0.4 to 0.6 of the four highest measured constants, those of Nb₂O₅, SrTa₂O₆, LaLuO₃ and a bismuth borate.", "electronic_dielectric_constant": 4.36, "static_dielectric_constant": 20.3, "mean_born_charges_e": {"La": 4.62, "Nb": 6.14, "O": -2.49, "Ta": 6.09, "Zr": 5.55}}, "run_times": ["r²SCAN+rVV10 relaxation, perturbation theory with a field and Allen–Feldman sums in our DFT code, 6 runs (98 to 102 atoms): 518 to 745 s each on 16 vCPUs (AMD EPYC)."]}